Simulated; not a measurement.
{"formula": "Fe(BC4N4)2·2H2O", "space_group": "I-42d", "property": "effective masses", "method": {"name": "r²SCAN+rVV10 without spin–orbit coupling or phonons, as the bare bands' conductivity masses, averaged over each edge's carriers at 300 K", "program": "The DFT code and BoltzTraP2 26.3.1"}, "notes": ["A carrier's mass is the harmonic mean over directions.", "The distance to the next band is the least at one k-point, among the states within 0.1 eV of the edge.", "A density-of-states mass is that of one band with both spins which would hold as many carriers.", "The moments are held in their order, which a real crystal may have lost at 300 K. Another order, even of nearly the same energy, can halve or double a heavy mass.", "Coordinates of k are in the reciprocal axes of the conventional cell.", "The remaining notes are on the crystal's structure and ground state.", "Without a U, the gap in r²SCAN+rVV10 of a compound with moments on an open d shell can be several times too narrow.", "r²SCAN+rVV10 can choose the wrong magnetic order, or give one to a crystal that really has none."], "caution": "Some of these results are doubtful; see the notes after them.", "structure": {"cell": {"a": 12.153, "c": 9.114}, "sites": [["Fe", "4a", 0, 0, 0], ["B", "8d", 0.2874, 0.25, 0.125], ["C", "16e", 0.1395, 0.1971, 0.5], ["C", "16e", 0.158, 0.7088, 0.3098], ["O", "8c", 0, 0, 0.2244], ["N", "16e", 0.0895, 0.1557, 0.4081], ["N", "16e", 0.0954, 0.6451, 0.2679], ["H", "16e", 0.0317, 0.0575, 0.2872]], "relaxed_in": "r²SCAN+rVV10", "starting_structure": "a calculated one from the Open Quantum Materials Database"}, "values": {"electron_mass_mₑ": 36, "electron_masses_by_direction_mₑ": {"in the ab plane": 33, "along c": 42}, "electron_density_of_states_mass_mₑ": 16, "effective_density_of_conduction_states_at_300_K_per_cm3": 1.6e+21, "conduction_bottom_at": "near k = (0, 0, 0.69)", "distance_to_the_next_conduction_band_of_its_spin_eV": 0.0, "distance_to_the_conduction_bottom_of_the_other_spin_eV": 1.15, "hole_mass_mₑ": 9.6, "hole_masses_by_direction_mₑ": {"in the ab plane": 7.4, "along c": 24}, "hole_density_of_states_mass_mₑ": 4.1, "effective_density_of_valence_states_at_300_K_per_cm3": 2.1e+20, "valence_top_at": "Γ", "distance_to_the_next_valence_band_of_its_spin_eV": 0.01, "distance_to_the_valence_top_of_the_other_spin_eV": 1.57}, "ground_state": {"method": "r²SCAN+rVV10", "program": "dft", "energy_above_hull_meV_per_atom": 470, "magnetic_order": "ferromagnetic", "kind_of_order_is_decided_in_this_method": false}, "notes_on_the_results": {"notes": ["Two bands of one spin meet at the conduction bottom, to within 5 meV.", "HSE06 puts the conduction bottom at zone-boundary point k = (1, 0, 0), so the electrons' masses may differ from these.", "The gap of these bands, 1.23 eV, is well under HSE06's, 3.51, but HSE06 can overstate the gaps of such compounds, so either may be the nearer.", "The remaining notes are on the crystal's structure and ground state.", "The magnetic order is undecided, since the lowest states are too close to rank with confidence."], "on_the_method": {"known_error": "We have no test on magnets or on bands as narrow as its electrons' and holes', whose masses depend strongly on the functional, and whose real carriers often hop as small polarons."}}, "run_times": {"this_property": ["r²SCAN+rVV10 single point with band energies, 6 runs (50 atoms, 4×4×4 k-mesh, spin-polarised): from 25 s (bands at 2 k-points) to 4.8 min (bands at 320 k-points) on 16 vCPUs (AMD EPYC), summing to 13 min.", "BoltzTraP2, band interpolation and Boltzmann transport (50 atoms, 6 bands, 101 irreducible k-points): 4 s on 4 vCPUs (AMD EPYC).", "Together these used 3.4 vCPU-hours."]}}